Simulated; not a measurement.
{"formula": "Cm(NO3)(OH)2", "space_group": "P2_1", "property": "refractive index and optical absorption", "method": {"name": "r²SCAN+rVV10 by independent particles, moved to HSE06's gap, without excitons, local fields, phonons or spin–orbit coupling", "program": "dft", "known_error": "We have no test on magnets, and in our tests on 54 other crystals with direct gaps over 1.2 eV, it missed the refractive index measured below the gap by 3% on average."}, "notes": ["Spin–orbit coupling, which is left out, narrows the band gap by an estimated 0.59 eV, and may move the onsets by as much.", "The nitrate ion also absorbs light near 4.1 eV, by an excitation within the ion, which a band gap leaves out (in water at 303 nm: Holliman et al., 2017, Sci. Rep. 7, 11105).", "The onsets share the error of HSE06's gap. We have no test on such magnets, and in our tests on four magnetic dioxides of actinides HSE06 missed the measured gap by 0.3 eV on average.", "The remaining notes are on the crystal's structure and ground state.", "Nearly all the compounds of Cm from which the hull is built are copies of like elements' compounds, so a missing competing phase is likelier than usual.", "The gap in r²SCAN+rVV10 is typically 20 to 30% too narrow, by our tests.", "With spin–orbit coupling a gap in r²SCAN+rVV10 is usually too narrow, so it needn't be nearer the real one than the gap without.", "r²SCAN+rVV10 can choose the wrong magnetic order, or give one to a crystal that really has none."], "structure": {"cell": {"a": 6.284, "b": 3.801, "c": 7.671, "beta": 98.02}, "sites": [["Cm", "2a", 0.233, 0, 0.4017], ["N", "2a", 0.2804, 0.3877, 0.0621], ["H", "2a", 0.1077, 0.9947, 0.7644], ["H", "2a", 0.3356, 0.4795, 0.6904], ["O", "2a", 0.0281, 0.0021, 0.6467], ["O", "2a", 0.158, 0.1272, 0.065], ["O", "2a", 0.3139, 0.527, 0.9252], ["O", "2a", 0.3717, 0.502, 0.2105], ["O", "2a", 0.3769, 0.4936, 0.5736]], "relaxed_in": "r²SCAN+rVV10", "starting_structure": "a guess, made by putting other elements into another crystal's structure, with its cell estimated from like compounds, by learned potentials and a fit to DFT's volumes"}, "values": {"refractive_index_at_long_wavelengths": 1.8, "electronic_permittivity": 3.23, "refractive_index_at_589_nm": 1.82, "refractive_index_at_589_nm_by_polarisation": {"perpendicular to the bc plane": 1.75, "along b": 1.82, "along c": 1.9}, "birefringence_at_long_wavelengths": 0.141, "birefringence_at_589_nm": 0.15, "abbe_number": 47, "onset_of_direct_absorption_at_1_per_μm_eV": 5.0, "onset_above_band_gap_eV": 0.08, "onset_of_direct_absorption_at_10_per_μm_eV": 5.42, "direct_absorption_at_589_nm_per_μm": 0, "efficiency_of_an_ideal_solar_cell_0.5_μm_thick_by_direct_absorption_percent": 0.0}, "ground_state": {"method": "r²SCAN+rVV10", "program": "dft", "energy_above_hull_meV_per_atom": 0, "magnetic_order": "antiferromagnetic"}, "notes_on_the_results": {"notes": ["Every transition is moved up by 1.74 eV, which makes the least direct gap 5.00 eV, as in HSE06. The band gap in HSE06 is 4.92 eV, and without phonons nothing is absorbed between the two.", "The transition across r²SCAN+rVV10's least direct gap is forbidden or nearly so: its Kane energy 2|p|²/m is under 0.01 eV. The first transition at that point whose mean Kane energy is 1 eV or more lies 2.55 eV higher.", "Up to 12 eV, the mean ε₂, smoothed by 0.1 eV, has peaks of 0.66 at 5.4 eV, 3.5 at 6.9 eV and 2.5 at 9.6 eV.", "In a magnet one shift for all transitions is crude, and those within an ion's own shell, which colour many such crystals, are missing. Its magnetic order, with its orbitals, has less symmetry than the given structure, and so adds to any difference between polarisations. Domains, or warmth, would average that part out. Local fields would lower the index and the absorption most for light polarised perpendicular to its layers. In our tests on four layered semiconductors, that index less the one within the layers was 0.2 to 0.6 too high, so a large birefringence may be half the real one, and a small one many times too small or of the wrong sign. If p, d or f levels of Cm form a band edge, spin–orbit coupling mixes them, which can brighten a weak or forbidden transition, though not one that parity forbids. r²SCAN+rVV10 misplaces the f levels of Cm, so the transitions from or to them are unreliable."]}, "run_times": {"this_property": ["HSE06 single point with band energies (36 atoms, 16 k-points, bands at 5 k-points, spin-polarised): 11 min on 16 vCPUs (AMD EPYC).", "r²SCAN+rVV10 single point with independent-particle optics, 2 runs (36 atoms, 120 k-points, spin-polarised): 3.5 min (1 k-point for the optics, 99 empty bands) and 27 min (136 empty bands, k·p interpolation between the k-points) on 16 vCPUs (AMD EPYC).", "Together these used 11 vCPU-hours."]}}